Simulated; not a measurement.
{"formula": "C15H13Br2ClN2O3", "space_group": "P-1", "property": "refractive index and optical absorption", "method": {"name": "r²SCAN+rVV10 by independent particles, moved to HSE06's gap, without excitons, local fields, phonons or spin–orbit coupling", "program": "dft", "known_error": "In our tests on three crystals of molecules or rare-gas atoms the refractive index was 6 to 9% too high, partly because their relaxed cells are denser than the measured ones."}, "notes": ["Local fields, which are strong in a molecule or a molecular ion, would lower the index most along its bonds, and can halve the birefringence, though they hardly changed a carbonate's.", "The onsets rest on HSE06's gap, which is too narrow in such crystals, and leave out excitons, which lower a real edge and so take back much of that error, or reverse it. In our two tests, that gap lay 0.3 and 0.4 eV above the measured edge of absorption.", "Coordinates of k are in the reciprocal axes of the conventional cell.", "The remaining notes are on the crystal's structure and ground state.", "In a crystal of molecules, the gap in r²SCAN+rVV10 was typically 35 to 45% narrower than by G₀W₀ in our tests."], "structure": {"cell": {"a": 8.834, "b": 8.936, "c": 11.16, "alpha": 97.29, "beta": 111.64, "gamma": 99.88}, "sites": [["C", "2i", 0.0374, 0.0704, 0.2108], ["C", "2i", 0.0569, 0.5744, 0.227], ["C", "2i", 0.0528, 0.1615, 0.1224], ["C", "2i", 0.0833, 0.3902, 0.4155], ["C", "2i", 0.0777, 0.6071, 0.6767], ["C", "2i", 0.1002, 0.297, 0.5144], ["C", "2i", 0.0855, 0.51, 0.7665], ["C", "2i", 0.1828, 0.0525, 0.3086], ["C", "2i", 0.1801, 0.9632, 0.4112], ["C", "2i", 0.213, 0.5671, 0.3165], ["C", "2i", 0.2082, 0.2334, 0.1277], ["C", "2i", 0.2275, 0.4792, 0.4116], ["C", "2i", 0.3403, 0.1245, 0.3157], ["C", "2i", 0.3522, 0.2136, 0.2249], ["C", "2i", 0.4065, 0.0695, 0.8584], ["H", "2i", 0.0468, 0.645, 0.1538], ["H", "2i", 0.0859, 0.1196, 0.6714], ["H", "2i", 0.0864, 0.9811, 0.796], ["H", "2i", 0.2247, 0.304, 0.589], ["H", "2i", 0.1846, 0.7505, 0.6056], ["H", "2i", 0.2162, 0.3054, 0.058], ["H", "2i", 0.314, 0.036, 0.6633], ["H", "2i", 0.3491, 0.4756, 0.4828], ["H", "2i", 0.3977, 0.1489, 0.9369], ["H", "2i", 0.3664, 0.9496, 0.8666], ["H", "2i", 0.4511, 0.1091, 0.3929], ["H", "2i", 0.4743, 0.2698, 0.2304], ["H", "2i", 0.4632, 0.9087, 0.1307], ["O", "2i", 0.219, 0.6916, 0.679], ["O", "2i", 0.3012, 0.0989, 0.7359], ["O", "2i", 0.3092, 0.9661, 0.5064], ["N", "2i", 0.0288, 0.8759, 0.3971], ["N", "2i", 0.0341, 0.7905, 0.489], ["Br", "2i", 0.2993, 0.494, 0.8816], ["Br", "2i", 0.4078, 0.6775, 0.303], ["Cl", "2i", 0.128, 0.8126, 0.997]], "relaxed_in": "r²SCAN+rVV10", "starting_structure": "a measured one from the Crystallography Open Database"}, "values": {"refractive_index_at_long_wavelengths": 1.87, "electronic_permittivity": 3.49, "refractive_index_at_589_nm": 1.96, "refractive_index_at_589_nm_by_polarisation": {"at 45° from b": 1.56, "at 38° from a": 2.01, "at 42° from c": 2.24}, "birefringence_at_long_wavelengths": 0.548, "birefringence_at_589_nm": 0.686, "abbe_number": 10, "onset_of_direct_absorption_at_1_per_μm_eV": 3.09, "onset_above_band_gap_eV": 0.08, "onset_of_direct_absorption_at_10_per_μm_eV": 3.25, "direct_absorption_at_589_nm_per_μm": 0, "efficiency_of_an_ideal_solar_cell_0.5_μm_thick_by_direct_absorption_percent": 3.4}, "ground_state": {"method": "r²SCAN+rVV10", "program": "dft", "energy_above_hull_meV_per_atom": 316, "magnetic_order": "none"}, "notes_on_the_results": {"notes": ["Every transition is moved up by 0.74 eV, which makes the least direct gap 3.08 eV, as in HSE06. The band gap in HSE06 is 3.02 eV, and without phonons nothing is absorbed between the two.", "The transition across r²SCAN+rVV10's least direct gap, at a point near k = (−0.57, 0.15, 0.33), is weak: its Kane energy 2|p|²/m is 0.11 eV, as a mean over polarisations. The first transition at that point whose mean Kane energy is 1 eV or more lies 0.81 eV higher.", "Some polarisation reaches 1 per μm at 3.08 eV, and at 3.30 eV all of them do, a spread of 0.22 eV. The first polarisation lies at 27° from b and the last at 13° from a, 90° apart.", "Up to 10 eV, the mean ε₂, smoothed by 0.1 eV, has 6 peaks, of which the lowest in energy and the most prominent are 2.2 at 3.4 eV, 3.1 at 4.0 eV, 4.4 at 5.7 eV and 1.6 at 8.3 eV.", "Sunlight (AM1.5G) offers 1.8 mA/cm² above the band gap of 3.02 eV, of which a film 500 nm thick on a mirror, with no reflection at its front, absorbs 1.4 by direct transitions. With only the radiative loss of a perfect absorber with that gap, a film's efficiency would be 3.4%.", "The remaining notes are on the crystal's structure and ground state.", "Its volume ends 7% smaller than in the measured structure from which it began. The calculation leaves out thermal and zero-point expansion."]}, "run_times": {"this_property": ["HSE06 single point with band energies (72 atoms, 12 k-points, bands at 5 k-points): 45 s on 32 vCPUs (Intel Xeon).", "r²SCAN+rVV10 single point with independent-particle optics (72 atoms, 36 k-points, 306 bands, k·p interpolation between the k-points): 99 s on 16 vCPUs (Intel Xeon).", "r²SCAN+rVV10 single point with independent-particle optics (72 atoms, 36 k-points, 1 k-point for the optics, 95 empty bands): 67 s on 16 vCPUs (Intel Xeon).", "Together these used 68 vCPU-minutes."]}}